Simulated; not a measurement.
{"formula": "FeSnF6", "space_group": "C2/m", "property": "Bader charges", "method": {"name": "r²SCAN+U (U = 2.5 eV on Fe), with Bader's analysis of the density", "program": "our DFT code", "known_error": "In our tests on over 100 crystals, our DFT code's and VASP's mean charges of an element differed by 0.01 e in the median, and by about 0.3 e at most, in perchlorates, where our DFT code's match a calculation with all the electrons."}, "notes": ["A Bader charge is not an oxidation state: in a salt it's usually smaller, and in an alloy it also counts how the atoms share the space.", "Our own script averages the atoms' charges, and gives any maximum of the density on a bond between two like atoms of a non-metal or metalloid to those atoms.", "The values leave out spin–orbit coupling.", "The remaining notes are on the crystal's structure and ground state.", "In our tests on five chlorides and bromides, the gap in r²SCAN with a U was up to 1.5 eV too narrow. We have tested no fluoride, whose gap may be several eV too narrow.", "r²SCAN+U can choose the wrong magnetic order, or give one to a crystal that really has none.", "With a U, an order of the d orbitals can distort a crystal far more than it really does."], "caution": "The crystal's structure or ground state is in some doubt; see the notes after the results.", "structure": {"cell": {"a": 7.811, "b": 8.104, "c": 5.554, "beta": 134.5}, "sites": [["Fe", "2a", 0, 0, 0], ["Sn", "2b", 0, 0.5, 0], ["F", "4g", 0, 0.2579, 0], ["F", "4i", 0.1977, 0, 0.8913], ["F", "4i", 0.3131, 0, 0.5163]], "relaxed_in": "r²SCAN+U (U = 2.5 eV on Fe)", "starting_structure": "a calculated one from the Open Quantum Materials Database"}, "values": {"mean_charges_e": {"Fe": 1.67, "Sn": 2.88, "F": -0.76}, "mean_basin_volumes_Å3": {"Fe": 9.6, "Sn": 9.2, "F": 16.0}}, "ground_state": {"method": "r²SCAN+U", "program": "our DFT code", "energy_above_hull_meV_per_atom": 14, "magnetic_order": "antiferromagnetic"}, "notes_on_the_results": {"notes": ["The basins leave out 8% of the cell, where the density is under 0.001 electrons per bohr³.", "The remaining notes are on the crystal's structure and ground state.", "The crystal's relaxation began in space group Fm-3m with 8 atoms in the primitive cell, and didn't keep that symmetry.", "The crystal lies 14 meV per atom above another structure of this formula, one from the Materials Project in space group P-1."]}, "run_times": {"this_property": ["Our DFT code, r²SCAN+U single point with Bader charges (16 atoms, 192 k-points, spin-polarised): 28 s on 16 vCPUs (AMD EPYC)."]}}